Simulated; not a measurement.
{"formula": "Bi2Mo3O12", "space_group": "P2_1/c", "property": "cell", "units": {"volume": "Å³ per atom", "a": "Å", "b": "Å", "c": "Å", "β": "degrees"}, "notes": ["A calculated cell leaves out zero-point and thermal expansion, unless its method names them.", "The starting structure is a calculated one from the Materials Project, with 68 atoms in the primitive cell.", "The ground states with a U are in PBE+U (U = 4.38 eV on Mo).", "A method without structure_from relaxed the crystal itself. Its time sums all of its runs on this crystal, with any search of magnetic orders. A method with structure_from starts from that ground state, whose runs its time leaves out, and so does one with relaxed_again_from, which then relaxes the crystal by its own method. Runs on elements and free atoms, which many crystals share, are mostly left out too. Machines differ, so like runs' times can differ severalfold. K-points are counted before symmetry."], "caution": "Some of these results are doubtful; see the notes after them.", "calculated": {"the local density approximation": [{"method": "LDA", "program": "our DFT code", "values": {"volume": 13.25, "a": 7.618, "b": 11.126, "c": 11.775, "β": 115.5}, "vCPU_hours": 1.4, "longest_run": "Our DFT code, LDA relaxation (68 atoms, 12 k-points, 13 steps): 80 s on 16 vCPUs (Intel Xeon)"}], "GGAs": [{"method": "AM05", "program": "VASP 6.6.1", "values": {"volume": 14.25, "a": 7.721, "b": 11.474, "c": 11.958, "β": 113.87}}, {"method": "BLYP", "program": "our DFT code", "caution": "Some of these results are doubtful; see the notes after them.", "values": {"volume": 16.32, "a": 7.705, "b": 12.57, "c": 12.047, "β": 108.02}, "vCPU_hours": 1.7, "longest_run": "Our DFT code, BLYP relaxation (68 atoms, 12 k-points, 12 steps): 90 s on 16 vCPUs (Intel Xeon)"}, {"method": "PBE", "program": "VASP 6.6.1", "caution": "Some of these results are doubtful; see the notes after them.", "values": {"volume": 15.24, "a": 7.578, "b": 12.062, "c": 11.924, "β": 108.08}}, {"method": "PBE", "program": "our DFT code", "caution": "Some of these results are doubtful; see the notes after them.", "values": {"volume": 15.26, "a": 7.581, "b": 12.081, "c": 11.919, "β": 108.13}, "vCPU_hours": 1.0, "longest_run": "Our DFT code, PBE single point (68 atoms, 12 k-points, spin-polarised): 47 s on 16 vCPUs (Intel Xeon)"}, {"method": "PBEsol", "program": "our DFT code", "values": {"volume": 13.88, "a": 7.693, "b": 11.35, "c": 11.885, "β": 114.56}, "vCPU_hours": 1.4, "longest_run": "Our DFT code, PBEsol single point with band energies (68 atoms, 12 k-points, bands at 59 k-points): 43 s on 16 vCPUs (AMD EPYC)"}, {"method": "PBEsol", "program": "VASP 6.6.1", "values": {"volume": 13.89, "a": 7.697, "b": 11.35, "c": 11.887, "β": 114.57}}, {"method": "revPBE", "program": "our DFT code", "values": {"volume": 23.49}, "vCPU_hours": 2.8, "longest_run": "Our DFT code, revPBE relaxation (68 atoms, 8 k-points, 25 steps): 2.5 min on 16 vCPUs (AMD EPYC)", "notes_on_the_results": {"notes": ["Its relaxed structure has space group Pccn."]}}, {"method": "RPBE", "program": "our DFT code", "caution": "Some of these results are doubtful; see the notes after them.", "values": {"volume": 19.1, "a": 7.962, "b": 14.735, "c": 11.608, "β": 107.54}, "vCPU_hours": 1.9, "longest_run": "Our DFT code, RPBE relaxation (68 atoms, 12 k-points, 21 steps): 89 s on 16 vCPUs (AMD EPYC)"}], "GGAs with dispersion forces": [{"method": "BEEF-vdW", "program": "VASP 6.6.1", "caution": "Some of these results are doubtful; see the notes after them.", "values": {"volume": 15.47, "a": 7.613, "b": 12.198, "c": 11.947, "β": 108.55}}, {"method": "optB86b-vdW", "program": "VASP 6.6.1", "values": {"volume": 14.0, "a": 7.731, "b": 11.433, "c": 11.862, "β": 114.79}}, {"method": "optB88-vdW", "program": "VASP 6.6.1", "values": {"volume": 14.17, "a": 7.751, "b": 11.501, "c": 11.879, "β": 114.48}}, {"method": "PBE+D3", "program": "our DFT code", "caution": "Some of these results are doubtful; see the notes after them.", "values": {"volume": 14.53, "a": 7.526, "b": 11.762, "c": 11.82, "β": 109.25}, "vCPU_hours": 1.3, "longest_run": "Our DFT code, PBE+D3 single point with band energies (68 atoms, 12 k-points, bands at 60 k-points): 50 s on 16 vCPUs (AMD EPYC)"}, {"method": "rev-vdW-DF2", "program": "VASP 6.6.1", "values": {"volume": 14.08, "a": 7.739, "b": 11.457, "c": 11.887, "β": 114.7}}, {"method": "revPBE+D3", "program": "our DFT code", "caution": "Some of these results are doubtful; see the notes after them.", "values": {"volume": 14.49, "a": 7.527, "b": 11.766, "c": 11.808, "β": 109.62}, "vCPU_hours": 1.4, "longest_run": "Our DFT code, revPBE+D3 relaxation (68 atoms, 8 k-points, 11 steps): 75 s on 16 vCPUs (Intel Xeon)"}, {"method": "rVV10", "program": "VASP 6.6.1", "caution": "Some of these results are doubtful; see the notes after them.", "values": {"volume": 14.84, "a": 7.592, "b": 11.816, "c": 11.917, "β": 109.28}}, {"method": "vdW-DF-cx", "program": "VASP 6.6.1", "values": {"volume": 13.86, "a": 7.711, "b": 11.37, "c": 11.853, "β": 114.92}}, {"method": "vdW-DF2", "program": "VASP 6.6.1", "caution": "Some of these results are doubtful; see the notes after them.", "values": {"volume": 15.8, "a": 7.695, "b": 12.201, "c": 12.081, "β": 108.67}}, {"method": "vdW-DF3-opt2", "program": "VASP 6.6.1", "values": {"volume": 13.97, "a": 7.726, "b": 11.416, "c": 11.878, "β": 114.93}}], "meta-GGAs": [{"method": "LAK", "program": "VASP 6.6.1", "caution": "Some of these results are doubtful; see the notes after them.", "values": {"volume": 15.02, "a": 7.586, "b": 11.948, "c": 11.898, "β": 108.78}}, {"method": "MS2", "program": "VASP 6.6.1", "values": {"volume": 14.0, "a": 7.702, "b": 11.418, "c": 11.881, "β": 114.35}}, {"method": "revTPSS", "program": "VASP 6.6.1", "values": {"volume": 14.13, "a": 7.735, "b": 11.417, "c": 11.977, "β": 114.71}}, {"method": "r²SCAN", "program": "our DFT code", "values": {"volume": 14.12, "a": 7.709, "b": 11.463, "c": 11.951, "β": 114.61}, "vCPU_hours": 1.3, "H100_GPU_hours": 0.0031, "longest_run": "Our DFT code, r²SCAN relaxation (68 atoms, 8 k-points, 7 steps): 62 s on 16 vCPUs (AMD EPYC)"}, {"method": "r²SCAN", "program": "VASP 6.6.1", "values": {"volume": 14.12, "a": 7.712, "b": 11.462, "c": 11.944, "β": 114.62}}, {"method": "r²SCAN+D3", "program": "our DFT code", "caution": "Some of these results are doubtful; see the notes after them.", "values": {"volume": 13.88, "a": 7.684, "b": 11.409, "c": 11.869, "β": 114.92}, "vCPU_hours": 1.5, "longest_run": "Our DFT code, r²SCAN+D3 single point with band energies (68 atoms, 12 k-points, bands at 59 k-points): 65 s on 16 vCPUs (Intel Xeon)"}, {"method": "r²SCAN+D4", "program": "our DFT code", "values": {"volume": 13.9, "a": 7.686, "b": 11.41, "c": 11.874, "β": 114.84}, "vCPU_hours": 1.2, "longest_run": "Our DFT code, r²SCAN+D4 single point with band energies (68 atoms, 12 k-points, bands at 59 k-points): 52 s on 16 vCPUs (AMD EPYC)"}, {"method": "r²SCAN+rVV10", "program": "our DFT code", "values": {"volume": 13.76, "a": 7.678, "b": 11.364, "c": 11.843, "β": 115.12}, "vCPU_hours": 1.9, "longest_run": "Our DFT code, r²SCAN+rVV10 relaxation (68 atoms, 12 k-points, 11 steps): 1.8 min on 16 vCPUs (Intel Xeon)"}, {"method": "SCAN", "program": "VASP 6.6.1", "values": {"volume": 13.96, "a": 7.689, "b": 11.427, "c": 11.877, "β": 114.51}}], "functionals with a Hubbard U": [{"method": "PBE+U", "program": "our DFT code", "values": {"volume": 14.86, "a": 7.81, "b": 11.703, "c": 12.022, "β": 113.13}, "vCPU_hours": 1.8, "longest_run": "Our DFT code, PBE+U single point (68 atoms, 40 k-points): 72 s on 16 vCPUs (Intel Xeon)"}], "hybrid functionals": [{"method": "B3LYP", "program": "our DFT code", "values": {"volume": 15.21, "a": 7.819, "b": 11.812, "c": 12.199, "β": 113.38}, "vCPU_hours": 3.6, "H100_GPU_hours": 0.0031, "longest_run": "Our DFT code, B3LYP relaxation (68 atoms, 6 k-points, 9 steps): 2.5 min on 32 vCPUs (AMD EPYC)"}, {"method": "HSE06", "program": "our DFT code", "values": {"volume": 14.55, "a": 7.731, "b": 11.601, "c": 12.064, "β": 113.85}, "vCPU_hours": 3.6, "H100_GPU_hours": 0.0042, "longest_run": "Our DFT code, HSE06 relaxation (68 atoms, 6 k-points, 9 steps): 2.0 min on 32 vCPUs (AMD EPYC)"}, {"method": "HSE06", "program": "VASP 6.6.1", "values": {"volume": 14.55, "a": 7.739, "b": 11.606, "c": 12.052, "β": 113.94}}, {"method": "HSE06+D3", "program": "our DFT code", "caution": "Some of these results are doubtful; see the notes after them.", "values": {"volume": 13.81, "a": 7.646, "b": 11.427, "c": 11.835, "β": 114.8}, "vCPU_hours": 4.2, "longest_run": "Our DFT code, HSE06+D3 relaxation (68 atoms, 6 k-points, 9 steps): 2.1 min on 32 vCPUs (AMD EPYC)"}, {"method": "HSEsol", "program": "our DFT code", "values": {"volume": 13.75, "a": 7.646, "b": 11.313, "c": 11.928, "β": 114.96}, "vCPU_hours": 21, "H100_GPU_hours": 0.0031, "longest_run": "Our DFT code, HSEsol relaxation (68 atoms, 6 k-points, 9 steps): 30 min on 32 vCPUs (Intel Xeon)"}, {"method": "PBE0", "program": "our DFT code", "values": {"volume": 14.52, "a": 7.728, "b": 11.589, "c": 12.059, "β": 113.94}, "vCPU_hours": 4.3, "H100_GPU_hours": 0.0031, "longest_run": "Our DFT code, PBE0 relaxation (68 atoms, 6 k-points, 9 steps): 4.4 min on 32 vCPUs (Intel Xeon)"}, {"method": "r²SCAN0", "program": "our DFT code", "values": {"volume": 14.02, "a": 7.671, "b": 11.437, "c": 11.978, "β": 114.84}, "vCPU_hours": 5.0, "H100_GPU_hours": 0.0031, "longest_run": "Our DFT code, r²SCAN0 relaxation (68 atoms, 6 k-points, 10 steps): 4.0 min on 32 vCPUs (AMD EPYC)"}, {"method": "r²SCANh", "program": "our DFT code", "values": {"volume": 14.08, "a": 7.692, "b": 11.455, "c": 11.957, "β": 114.69}, "vCPU_hours": 3.4, "H100_GPU_hours": 0.0031, "longest_run": "Our DFT code, r²SCANh relaxation (68 atoms, 6 k-points, 7 steps): 2.6 min on 32 vCPUs (AMD EPYC)"}]}, "without_a_value": [{"methods": ["r²SCAN in ABINIT"], "why": "It gave no result. Our own script stopped ABINIT's run of band energies, because its log had been silent for 30 minutes. But ABINIT logs only the first k-point of such a run, so it was probably still working. That is listed as an error, though the stop was ours."}, {"methods": ["r²SCAN-L in VASP"], "why": "Our set-up doesn't run it."}, {"methods": ["OFR2 in VASP"], "why": "Our set-up doesn't run it."}], "notes_on_the_results": {"notes_on_several_methods": [{"methods": ["BLYP", "PBE", "RPBE", "BEEF-vdW", "PBE+D3", "revPBE+D3", "rVV10", "vdW-DF2", "LAK"], "note": "Its relaxation moved far from the starting structure, so its bonding may differ from the real crystal's."}, {"methods": ["PBE+D3", "revPBE+D3", "r²SCAN+D3", "HSE06+D3"], "note": "D3's coefficients change steeply with this crystal's size, which may have given it a false cell, energy, modulus or magnetic order."}]}}